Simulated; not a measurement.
{"material": "amorphous Mg₀.₆Sc₀.₄O₁.₂ on monolayer MoTe₂", "family": "amorphous insulators on monolayer channels", "design": {"channel": "MoTe2", "host": "Mg", "guest": "Sc", "share": 0.4, "nitrogen": 0}, "what": "band alignment of amorphous Mg₀.₆Sc₀.₄O₁.₂ and monolayer MoTe₂, as the mean of 16 stacks", "method": "A stack is periodic, with one perfect trigonal prismatic sheet of 12 formula units between the two faces of a film of the insulator. The film was melted and quenched alone by the learned potential PET-MAD, with every mass set to 25 u, and four hydrogens on each face, which extra anions balance (two H₂O in an oxide). Restraints kept it within 21 Å, the anions apart, and each hydrogen on an anion near its face. That potential, with D3's dispersion, laid the sheet on the film and set the stack's height. Then r²SCAN+rVV10 relaxed its atoms for up to about eight steps at Γ, and r²SCAN at one other k-point lined up the sheet and the film's middle by the potentials at their atoms. The insulator's edges are medians over 6 cells of the glass alone, which PET-MAD quenched and r²SCAN relaxed. They are from PBE0 with 1/ε∞ of exact exchange, in one snapshot of PET-MAD's zero-point and 300 K vibrations. The sheet is cut from the 2H crystal, as r²SCAN+rVV10 relaxes that. Its edges are the free sheet's in HSE06, each moved as spin–orbit coupling moves r²SCAN's. The code is our DFT code, but for the crystal, the spin–orbit shifts and the glass's ε∞, which are VASP's. The optical permittivity is from r²SCAN in VASP.", "check_against_measurements": {"summary": "This method failed its check, against 20 barriers for holes by photoemission on MoS₂ and WS₂ of one or more layers. A change of insulator was 1.31 eV off (root mean square), where 0.5 was allowed and predicting no change gives 1.28. The values were 1.0 eV off, and the worst, one each of TiO₂ and ZnO, 2.5 eV. Three changes of channel on silica were 0.95 eV off, against 0.57. Six conduction edges by internal photoemission were from 0.4 eV too low to 1.4 eV too high. These figures are from before hydrogen was tethered to the anions in the melt. The channel's gap, which the barrier for electrons subtracts, is unchecked, as are the density, the permittivity and the bonds.", "properties": {}}, "caveats": ["The barriers rest on the dipoles of the film's faces, which the potential and the assumed amount of hydrogen set, and the standard errors leave that out. The potential feels no long-range field, and nothing keeps a film unpolarised. So a stack's barriers are for the film's middle, between faces whose own can differ by 2 eV. An insulator that is grown on a sheet may meet it quite differently, and its screening of the sheet's gap isn't included.", "A stack has a gap if r²SCAN gives it over 0.3 eV at its one k-point. The others are averaged in, and the mean is unsound if they are the majority.", "By our own rule, a cell is partly crystallised if its cations' strongest Bragg peak is over half a perfect crystal's. Glassy ones have 0.15 to 0.4 of it, and some lie between.", "The hybrid's gaps of these glasses can miss those of real films by about 2 eV either way. Silica's is 9.9 eV against a measured 8.9 (Afanas'ev and Stesmans, 2000).", "The quick quench leaves defects in some films, such as molecules of water, or silicon with under four anions."], "percent_of_stacks_with_a_gap": 100.0, "channel_gap_ev": 1.373, "values": {"electron_barrier_ev": 2.677, "hole_barrier_ev": 1.82, "insulator_gap_ev": 5.871, "density_g_cm3": 3.26, "optical_permittivity": 3.437}, "standard_errors_of_sampling": {"electron_barrier_ev": 0.077, "hole_barrier_ev": 0.059, "insulator_gap_ev": 0.084, "density_g_cm3": 0.011, "optical_permittivity": 0.019}, "standard_deviation_between_stacks_ev": 0.184, "with_the_glass_edges_from": {"r2scan": {"electron_barrier_ev": 2.084, "hole_barrier_ev": 0.582}, "hse06": {"electron_barrier_ev": 2.322, "hole_barrier_ev": 1.331}, "dielectric_dependent_pbe0_at_rest": {"electron_barrier_ev": 2.772, "hole_barrier_ev": 1.977}}, "partly_crystallised_but_counted_with_the_rest": {"stacks": "1 of 16", "cells_of_the_glass": "0 of 6"}, "estimate_for_four_sheets": {"how": "No such stack was calculated. Four free sheets' edges are placed by the potentials at their outermost sheet's atoms, in the monolayer's line-up. They are from a 6×6 k-mesh, which can widen the gap by about 0.1 eV.", "electron_barrier_ev": 2.697, "hole_barrier_ev": 1.813, "channel_gap_ev": 1.36}, "definitions": "The barrier for holes is the channel's valence edge less the insulator's, and that for electrons is the insulator's conduction edge less the channel's. By our own rule, the glass's valence edge passes over one filled level for every 20 anions, which in oxides usually puts it 0.2 to 0.7 eV under the highest, and with nitrogen can put it further. Its conduction edge passes over up to as many empty levels that are spread over fewer than ten atoms.", "run_times": ["r²SCAN and HSE06 on the channel in our DFT code, 2 runs (3 to 12 atoms): 17 to 235 s each on 16 vCPUs (AMD EPYC, Intel Xeon).", "melt, quench and vibrations of the glass with PET-MAD, 6 runs (121 atoms): 1,260 to 1,463 s each on 4 vCPUs (Intel Xeon).", "r²SCAN relaxation of the glass in our DFT code, 6 runs (121 atoms): 121 to 938 s each on 16 vCPUs (AMD EPYC).", "levels of the glass in our DFT code, once with HSE06 and twice with dielectric-dependent PBE0, 6 runs (121 atoms): 305 to 726 s each on 16 vCPUs (AMD EPYC, Intel Xeon).", "melt and quench of the film with PET-MAD, 16 runs (177 atoms): 2,925 to 3,679 s each on 4 vCPUs (AMD EPYC).", "relaxation of the sheet on the film with PET-MAD and D3, 16 runs (213 atoms): 441 to 1,087 s each on 4 vCPUs (AMD EPYC, Intel Xeon).", "r²SCAN+rVV10 relaxation of the stack in our DFT code, 16 runs (213 atoms): 95 to 365 s each on 16 vCPUs (AMD EPYC, Intel Xeon)."]}